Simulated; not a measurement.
{"material": "amorphous Hf₂Ta₂O₉ on monolayer MoS₂", "family": "amorphous insulators on monolayer channels", "design": {"channel": "MoS2", "host": "Ta", "guest": "Hf", "share": 0.5, "nitrogen": 0}, "what": "one periodic stack of amorphous Hf₂Ta₂O₉ and monolayer MoS₂, with two interfaces", "formula": "Hf16Mo12Ta16H8O76S24", "method": "A stack is periodic, with one perfect trigonal prismatic sheet of 12 formula units between the two faces of a film of the insulator. The film was melted and quenched alone by the learned potential PET-MAD, with every mass set to 25 u, and four hydrogens on each face, which extra anions balance (two H₂O in an oxide). Restraints kept it within 21 Å, the anions apart, and each hydrogen on an anion near its face. That potential, with D3's dispersion, laid the sheet on the film and set the stack's height. Then r²SCAN+rVV10 relaxed its atoms for up to about eight steps at Γ, and r²SCAN at one other k-point lined up the sheet and the film's middle by the potentials at their atoms. The insulator's edges are medians over 6 cells of the glass alone, which PET-MAD quenched and r²SCAN relaxed. They are from PBE0 with 1/ε∞ of exact exchange, in one snapshot of PET-MAD's zero-point and 300 K vibrations. The sheet is cut from the 2H crystal, as r²SCAN+rVV10 relaxes that. Its edges are the free sheet's in HSE06, each moved as spin–orbit coupling moves r²SCAN's. The code is our DFT code, but for the crystal, the spin–orbit shifts and the glass's ε∞, which are VASP's.", "check_against_measurements": {"summary": "This method failed its check, against 20 barriers for holes by photoemission on MoS₂ and WS₂ of one or more layers. A change of insulator was 1.31 eV off (root mean square), where 0.5 was allowed and predicting no change gives 1.28. The values were 1.0 eV off, and the worst, one each of TiO₂ and ZnO, 2.5 eV. Three changes of channel on silica were 0.95 eV off, against 0.57. Six conduction edges by internal photoemission were from 0.4 eV too low to 1.4 eV too high. These figures are from before hydrogen was tethered to the anions in the melt. The channel's gap, which the barrier for electrons subtracts, is unchecked, as are the density, the permittivity and the bonds.", "properties": {}}, "caveats": ["The barriers rest on the dipoles of the film's faces, which the potential and the assumed amount of hydrogen set, and the standard errors leave that out. The potential feels no long-range field, and nothing keeps a film unpolarised. So a stack's barriers are for the film's middle, between faces whose own can differ by 2 eV. An insulator that is grown on a sheet may meet it quite differently, and its screening of the sheet's gap isn't included.", "A stack has a gap if r²SCAN gives it over 0.3 eV at its one k-point. The others are averaged in, and the mean is unsound if they are the majority.", "By our own rule, a cell is partly crystallised if its cations' strongest Bragg peak is over half a perfect crystal's. Glassy ones have 0.15 to 0.4 of it, and some lie between.", "The hybrid's gaps of these glasses can miss those of real films by about 2 eV either way. Silica's is 9.9 eV against a measured 8.9 (Afanas'ev and Stesmans, 2000).", "The quick quench leaves defects in some films, such as molecules of water, or silicon with under four anions."], "against_photoemission": "This very pair wasn't compared. In the check's Hf₀.₆₄Al₀.₃₆O₁.₈₂ on multilayer MoS₂, the barrier for holes is 0.34 eV below one group's measured value. In the check's HfO₂ on multilayer MoS₂, the barrier for holes is 0.19 eV above the median of 2 series of measurements (whose values span 0.2 eV). This design may miss by another amount.", "this_stack": {"electron_barrier_ev": 1.548, "hole_barrier_ev": 2.243, "r2scan_gap_at_one_k_point_ev": 2.122}, "mean_of_all_stacks": {"electron_barrier_ev": 1.535, "hole_barrier_ev": 2.255, "percent_with_a_gap": 100.0}, "partly_crystallised": false, "strongest_bragg_peak_of_the_cations": 0.273, "closest_pair_across_without_hydrogen": {"atoms": "S–O", "angstrom": 2.75}, "hydrogens_on_no_anion": 0, "oxygens_with_two_or_more_hydrogens": 2, "quench_ps": 13.8, "structure_from_learned_potential": {"lattice_angstrom": [[11.0, 0.0, 0.0], [-5.5, 9.526, 0.0], [0.0, 0.0, 24.428]], "sites_fractional": [["Mo", 0.1915, 0.6785, 0.0642], ["S", 0.8568, 0.344, 0.0011], ["S", 0.8563, 0.3444, 0.1283], ["Mo", 0.3581, 0.0129, 0.0637], ["S", 0.0241, 0.6787, 0.0012], ["S", 0.0244, 0.6785, 0.1281], ["Mo", 0.1911, 0.1784, 0.0646], ["S", 0.8581, 0.8449, 0.0009], ["S", 0.8573, 0.846, 0.1274], ["Mo", 0.3585, 0.511, 0.0655], ["S", 0.0254, 0.1797, 0.0006], ["S", 0.0239, 0.1777, 0.128], ["Mo", 0.5244, 0.8446, 0.0636], ["S", 0.1933, 0.5113, 0.0019], ["S", 0.1912, 0.5124, 0.1286], ["Mo", 0.5232, 0.3438, 0.0646], ["S", 0.1907, 0.0121, 0.0006], ["S", 0.192, 0.0122, 0.1281], ["Mo", 0.6902, 0.6778, 0.0644], ["S", 0.3573, 0.3451, 0.0013], ["S", 0.3575, 0.3437, 0.1287], ["Mo", 0.8587, 0.0125, 0.0636], ["S", 0.5232, 0.6763, 0.0009], ["S", 0.5251, 0.6799, 0.1283], ["Mo", 0.6899, 0.1786, 0.0641], ["S", 0.3572, 0.8449, 0.0001], ["S", 0.359, 0.8477, 0.1267], ["Mo", 0.8571, 0.5108, 0.0645], ["S", 0.524, 0.179, 0.0003], ["S", 0.5237, 0.178, 0.1279], ["Mo", 0.0249, 0.8455, 0.0646], ["S", 0.6901, 0.5105, 0.0009], ["S", 0.6902, 0.5112, 0.1281], ["Mo", 0.0239, 0.3445, 0.0647], ["S", 0.6913, 0.0123, 0.0002], ["S", 0.6923, 0.0124, 0.1261], ["O", 0.2614, 0.0615, 0.5606], ["Ta", 0.7057, 0.8175, 0.6286], ["Ta", 0.8027, 0.4491, 0.3173], ["Ta", 0.1652, 0.686, 0.4806], ["Ta", 0.8729, 0.6868, 0.7691], ["Ta", 0.2691, 0.4105, 0.3449], ["O", 0.9875, 0.6041, 0.2978], ["O", 0.3107, 0.2767, 0.4587], ["O", 0.3017, 0.4824, 0.42], ["Hf", 0.233, 0.7326, 0.3234], ["O", 0.1147, 0.2496, 0.3803], ["O", 0.3792, 0.0809, 0.6728], ["O", 0.4987, 0.6783, 0.8655], ["Hf", 0.2937, 0.7357, 0.749], ["O", 0.531, 0.806, 0.5843], ["O", 0.6625, 0.6123, 0.7691], ["O", 0.2175, 0.537, 0.3207], ["O", 0.1157, 0.5046, 0.4841], ["O", 0.9786, 0.8702, 0.5377], ["Ta", 0.463, 0.3043, 0.3023], ["Ta", 0.0332, 0.5204, 0.84], ["O", 0.271, 0.5526, 0.5989], ["Hf", 0.6881, 0.2589, 0.426], ["O", 0.7169, 0.759, 0.5523], ["O", 0.5519, 0.78, 0.4276], ["O", 0.9001, 0.487, 0.6207], ["O", 0.5879, 0.9644, 0.2472], ["Ta", 0.8458, 0.7013, 0.506], ["O", 0.8495, 0.4159, 0.3876], ["O", 0.761, 0.2926, 0.5079], ["Hf", 0.6291, 0.7733, 0.8048], ["Hf", 0.1276, 0.3236, 0.4642], ["O", 0.0812, 0.1397, 0.6461], ["O", 0.4738, 0.7436, 0.7559], ["O", 0.9925, 0.9276, 0.3707], ["O", 0.6553, 0.0839, 0.3811], ["O", 0.9905, 0.6815, 0.4683], ["Hf", 0.0115, 0.986, 0.7222], ["Hf", 0.0746, 0.0745, 0.557], ["O", 0.0265, 0.8026, 0.7274], ["O", 0.865, 0.8582, 0.7806], ["Hf", 0.2116, 0.3616, 0.628], ["O", 0.229, 0.9969, 0.4459], ["O", 0.5748, 0.1132, 0.7824], ["O", 0.5281, 0.2313, 0.5576], ["O", 0.2528, 0.7504, 0.4087], ["O", 0.2997, 0.1694, 0.3541], ["O", 0.8025, 0.5192, 0.7204], ["O", 0.917, 0.3316, 0.8142], ["Hf", 0.877, 0.1396, 0.6536], ["O", 0.8038, 0.6255, 0.3519], ["Hf", 0.4927, 0.4762, 0.4419], ["O", 0.498, 0.2998, 0.7542], ["O", 0.4272, 0.9015, 0.3364], ["O", 0.28, 0.2863, 0.5703], ["O", 0.7824, 0.2145, 0.5969], ["O", 0.9424, 0.631, 0.8281], ["O", 0.3855, 0.7823, 0.5024], ["O", 0.1546, 0.8572, 0.3156], ["O", 0.9139, 0.2306, 0.4546], ["Ta", 0.9302, 0.4457, 0.6909], ["O", 0.8909, 0.8117, 0.2547], ["Ta", 0.8324, 0.156, 0.5234], ["Hf", 0.5923, 0.1032, 0.3027], ["O", 0.774, 0.2815, 0.2827], ["Ta", 0.3827, 0.1027, 0.7474], ["O", 0.3379, 0.7602, 0.2465], ["Ta", 0.1512, 0.0816, 0.4036], ["O", 0.3231, 0.9156, 0.775], ["O", 0.4579, 0.5656, 0.5092], ["O", 0.9196, 0.109, 0.7351], ["O", 0.7466, 0.7296, 0.876], ["O", 0.6868, 0.9848, 0.4989], ["O", 0.0466, 0.2629, 0.5471], ["Hf", 0.5823, 0.4702, 0.7052], ["O", 0.7681, 0.5324, 0.5452], ["Ta", 0.3314, 0.7389, 0.5935], ["O", 0.7084, 0.9762, 0.8207], ["O", 0.8834, 0.8735, 0.6587], ["O", 0.0615, 0.1029, 0.474], ["O", 0.699, 0.666, 0.4574], ["O", 0.4554, 0.1507, 0.2662], ["Ta", 0.9563, 0.7765, 0.3206], ["Hf", 0.7845, 0.1501, 0.7799], ["O", 0.1767, 0.7381, 0.557], ["O", 0.6085, 0.6436, 0.6618], ["Hf", 0.4794, 0.9092, 0.4167], ["O", 0.2239, 0.6237, 0.822], ["Ta", 0.5668, 0.7595, 0.5046], ["O", 0.5675, 0.3445, 0.4572], ["O", 0.6939, 0.9598, 0.6684], ["O", 0.2071, 0.0897, 0.7546], ["O", 0.3164, 0.7794, 0.665], ["O", 0.5912, 0.2763, 0.3548], ["O", 0.375, 0.3683, 0.669], ["O", 0.4695, 0.4581, 0.3597], ["O", 0.0377, 0.3569, 0.6631], ["O", 0.7952, 0.2535, 0.7063], ["Hf", 0.3947, 0.22, 0.6162], ["O", 0.0822, 0.5735, 0.7322], ["Ta", 0.7282, 0.3602, 0.5787], ["O", 0.6109, 0.3654, 0.6403], ["O", 0.8618, 0.0307, 0.58], ["O", 0.5003, 0.0763, 0.4593], ["O", 0.3208, 0.3499, 0.2782], ["O", 0.0308, 0.5038, 0.9108], ["Hf", 0.3877, 0.1546, 0.4909], ["O", 0.6429, 0.4442, 0.2758], ["H", 0.7948, 0.7564, 0.2429], ["H", 0.6428, 0.9897, 0.214], ["H", 0.4419, 0.8406, 0.2426], ["H", 0.3109, 0.6929, 0.2173], ["H", 0.6678, 0.6776, 0.9007], ["H", 0.4004, 0.6485, 0.8602], ["H", 0.5317, 0.0232, 0.8009], ["H", 0.821, 0.8009, 0.898]]}, "structure_after_r2scan": {"lattice_angstrom": [[11.0, 0.0, 0.0], [-5.5, 9.526, 0.0], [0.0, 0.0, 24.428]], "sites_fractional": [["Mo", 0.2271, 0.7471, 0.0689], ["S", 0.8911, 0.4121, 0.0062], ["S", 0.8938, 0.4137, 0.1339], ["Mo", 0.3936, 0.0805, 0.0692], ["S", 0.0598, 0.7455, 0.0049], ["S", 0.0611, 0.7476, 0.1332], ["Mo", 0.2267, 0.2468, 0.0689], ["S", 0.8937, 0.9127, 0.0043], ["S", 0.8939, 0.9144, 0.1317], ["Mo", 0.394, 0.5798, 0.0691], ["S", 0.061, 0.2483, 0.0044], ["S", 0.0595, 0.2459, 0.1326], ["Mo", 0.5601, 0.9131, 0.0685], ["S", 0.2273, 0.5799, 0.0054], ["S", 0.2267, 0.5798, 0.1327], ["Mo", 0.5601, 0.4134, 0.0697], ["S", 0.2273, 0.0803, 0.005], ["S", 0.2261, 0.0797, 0.1329], ["Mo", 0.727, 0.7466, 0.0687], ["S", 0.3942, 0.4134, 0.0052], ["S", 0.393, 0.4128, 0.1334], ["Mo", 0.8942, 0.0806, 0.0679], ["S", 0.5601, 0.7462, 0.0047], ["S", 0.5608, 0.7468, 0.1327], ["Mo", 0.7263, 0.2472, 0.0699], ["S", 0.3934, 0.9138, 0.0049], ["S", 0.3941, 0.9142, 0.1326], ["Mo", 0.8938, 0.58, 0.0696], ["S", 0.5605, 0.2474, 0.0056], ["S", 0.5595, 0.2465, 0.1338], ["Mo", 0.0605, 0.9131, 0.0686], ["S", 0.7267, 0.5788, 0.0056], ["S", 0.7274, 0.581, 0.1335], ["Mo", 0.0592, 0.413, 0.069], ["S", 0.7265, 0.0814, 0.0048], ["S", 0.7281, 0.0797, 0.132], ["O", 0.2511, 0.0401, 0.5614], ["Ta", 0.6978, 0.7966, 0.6266], ["Ta", 0.7568, 0.4213, 0.307], ["Ta", 0.1595, 0.6695, 0.4802], ["Ta", 0.8645, 0.6641, 0.7682], ["Ta", 0.2425, 0.3758, 0.3432], ["O", 0.9146, 0.5716, 0.2744], ["O", 0.2966, 0.2553, 0.457], ["O", 0.2845, 0.458, 0.4169], ["Hf", 0.2506, 0.7158, 0.3282], ["O", 0.0963, 0.2166, 0.3812], ["O", 0.3708, 0.0638, 0.6722], ["O", 0.4869, 0.6572, 0.8634], ["Hf", 0.2874, 0.7179, 0.747], ["O", 0.5235, 0.7822, 0.5846], ["O", 0.6539, 0.5908, 0.7684], ["O", 0.2013, 0.5119, 0.3189], ["O", 0.1145, 0.4891, 0.4848], ["O", 0.9669, 0.8443, 0.5363], ["Ta", 0.4202, 0.2502, 0.3], ["Ta", 0.029, 0.502, 0.838], ["O", 0.2606, 0.5353, 0.6], ["Hf", 0.6788, 0.251, 0.4226], ["O", 0.7057, 0.7346, 0.5498], ["O", 0.5398, 0.7483, 0.428], ["O", 0.8894, 0.4616, 0.6198], ["O", 0.5989, 0.9477, 0.2493], ["Ta", 0.8355, 0.6761, 0.5033], ["O", 0.8248, 0.402, 0.3778], ["O", 0.748, 0.2709, 0.5052], ["Hf", 0.6187, 0.7511, 0.8033], ["Hf", 0.12, 0.3027, 0.4656], ["O", 0.0703, 0.1182, 0.6438], ["O", 0.4657, 0.7213, 0.753], ["O", 0.9777, 0.8849, 0.3733], ["O", 0.6585, 0.0768, 0.3814], ["O", 0.9805, 0.6557, 0.4664], ["Hf", 0.0002, 0.9629, 0.721], ["Hf", 0.0609, 0.0469, 0.5574], ["O", 0.0148, 0.7797, 0.7249], ["O", 0.8565, 0.8359, 0.7796], ["Hf", 0.2006, 0.3409, 0.6246], ["O", 0.21, 0.9704, 0.4503], ["O", 0.5666, 0.0971, 0.78], ["O", 0.517, 0.2142, 0.5554], ["O", 0.2634, 0.7383, 0.4123], ["O", 0.2709, 0.1194, 0.3543], ["O", 0.7921, 0.4955, 0.7198], ["O", 0.9125, 0.3142, 0.81], ["Hf", 0.8666, 0.1176, 0.6511], ["O", 0.7638, 0.6011, 0.3443], ["Hf", 0.4784, 0.4555, 0.4372], ["O", 0.4835, 0.2808, 0.7538], ["O", 0.4365, 0.8856, 0.3396], ["O", 0.2686, 0.2641, 0.5674], ["O", 0.7696, 0.1908, 0.594], ["O", 0.9361, 0.6115, 0.8275], ["O", 0.3814, 0.7641, 0.5055], ["O", 0.1202, 0.7808, 0.3211], ["O", 0.9096, 0.2187, 0.4543], ["Ta", 0.9211, 0.4228, 0.6899], ["O", 0.8999, 0.8342, 0.257], ["Ta", 0.8196, 0.1341, 0.5206], ["Hf", 0.5824, 0.0814, 0.3022], ["O", 0.7473, 0.2596, 0.2749], ["Ta", 0.3717, 0.083, 0.7467], ["O", 0.35, 0.7419, 0.2492], ["Ta", 0.1256, 0.0442, 0.4055], ["O", 0.3146, 0.8961, 0.7739], ["O", 0.4414, 0.5371, 0.5076], ["O", 0.9079, 0.0854, 0.7328], ["O", 0.7469, 0.735, 0.8769], ["O", 0.6693, 0.9661, 0.4929], ["O", 0.0344, 0.2417, 0.5478], ["Hf", 0.5734, 0.4483, 0.7047], ["O", 0.7594, 0.5104, 0.5443], ["Ta", 0.3241, 0.7223, 0.593], ["O", 0.6969, 0.9549, 0.817], ["O", 0.8782, 0.857, 0.6551], ["O", 0.0441, 0.0789, 0.4757], ["O", 0.6874, 0.6344, 0.455], ["O", 0.4275, 0.1022, 0.2652], ["Ta", 0.9282, 0.7393, 0.3152], ["Hf", 0.7765, 0.131, 0.7775], ["O", 0.17, 0.7217, 0.5561], ["O", 0.6054, 0.6232, 0.6604], ["Hf", 0.4956, 0.9034, 0.4205], ["O", 0.2189, 0.6062, 0.8193], ["Ta", 0.5513, 0.729, 0.5049], ["O", 0.5541, 0.3276, 0.4544], ["O", 0.6848, 0.9373, 0.667], ["O", 0.1948, 0.0678, 0.7541], ["O", 0.3115, 0.7684, 0.6639], ["O", 0.5619, 0.2422, 0.3515], ["O", 0.3661, 0.3501, 0.6657], ["O", 0.4372, 0.4131, 0.3561], ["O", 0.0273, 0.3336, 0.662], ["O", 0.7831, 0.229, 0.7035], ["Hf", 0.385, 0.2011, 0.6151], ["O", 0.0755, 0.556, 0.7291], ["Ta", 0.7165, 0.3373, 0.5773], ["O", 0.6025, 0.3426, 0.6397], ["O", 0.8456, 0.0065, 0.5768], ["O", 0.4882, 0.0619, 0.4571], ["O", 0.2752, 0.2938, 0.2782], ["O", 0.0346, 0.4839, 0.9083], ["Hf", 0.3739, 0.136, 0.49], ["O", 0.5895, 0.3976, 0.2689], ["H", 0.8133, 0.8219, 0.2429], ["H", 0.6574, 0.9798, 0.2171], ["H", 0.4533, 0.8204, 0.2436], ["H", 0.3157, 0.6774, 0.2185], ["H", 0.6819, 0.699, 0.9072], ["H", 0.3885, 0.6281, 0.8586], ["H", 0.524, 0.009, 0.7999], ["H", 0.829, 0.8217, 0.8883]]}, "definitions": "The barrier for holes is the channel's valence edge less the insulator's, and that for electrons is the insulator's conduction edge less the channel's. By our own rule, the glass's valence edge passes over one filled level for every 20 anions, which in oxides usually puts it 0.2 to 0.7 eV under the highest, and with nitrogen can put it further. Its conduction edge passes over up to as many empty levels that are spread over fewer than ten atoms.", "run_times": ["r²SCAN and HSE06 on the channel in our DFT code, 2 runs (3 to 12 atoms): 8 to 30 s each on 16 vCPUs (AMD EPYC, Intel Xeon).", "melt, quench and vibrations of the glass with PET-MAD, 6 runs (104 atoms): 1,534 to 1,599 s each on 4 vCPUs (AMD EPYC).", "r²SCAN relaxation of the glass in our DFT code, 6 runs (104 atoms): 231 to 659 s each on 16 vCPUs (AMD EPYC, Intel Xeon).", "levels of the glass in our DFT code, once with HSE06 and twice with dielectric-dependent PBE0, 6 runs (104 atoms): 315 to 992 s each on 16 vCPUs (AMD EPYC, Intel Xeon).", "melt and quench of the film with PET-MAD, 16 runs (116 atoms): 1,601 to 2,113 s each on 4 vCPUs (AMD EPYC).", "relaxation of the sheet on the film with PET-MAD and D3, 16 runs (152 atoms): 332 to 629 s each on 4 vCPUs (AMD EPYC).", "r²SCAN+rVV10 relaxation of the stack in our DFT code, 16 runs (152 atoms): 73 to 117 s each on 16 vCPUs (AMD EPYC)."]}